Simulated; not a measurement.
{"formula": "ThNbN3", "space_group": "Cmcm", "property": "relaxed structure and formation energy", "method": {"name": "r²SCAN", "program": "our DFT code", "known_error": "On compounds other than oxides and halides in our tests, it missed measured formation enthalpies by 0.06 eV per atom and volumes by 1.6% on average. Its competing phases and elements may have used any of our builds. Put on one zero, their energies agreed within 0.13 meV per atom in nine of ten, but about one magnetic run in fifty ended in another state."}, "notes": ["A learned potential took the relaxation's first steps, and DFT finished it. No distortion of lower symmetry was looked for, except any that an order of spins or orbitals brings, so the crystal may be unstable against one.", "The values with spin–orbit coupling rest on a further run, with no atom moved. All the others leave it out. In our tests on ThN and ThTe, the coupling raised the formation energy by 0.01 eV per atom in our DFT code, but by 0.06 and 0.03 in VASP.", "The hull is built from a list of measured and predicted phases of these elements, in the same method. Most of those were relaxed by a learned potential and then loosely by DFT, which in a few left the potential's cell as it was.", "In our tests the cohesive energies of 22 transition metals missed by 0.4 eV per atom on average, and a compound carries its elements' errors in proportion.", "In our tests the cohesive energies of Th to Cm missed by up to 1 eV per atom.", "A label such as N1 counts that element's sites, in the structure's order.", "The formation energy is relative to fcc Th, bcc Nb and N₂ molecules.", "Thorium has no stable isotope, so this crystal is radioactive.", "The gap in r²SCAN is typically 20 to 30% too narrow, by our tests."], "values": {"formation_energy_eV_per_atom": -1.55, "energy_above_hull_meV_per_atom": 48, "cohesive_energy_eV_per_atom": 6.9, "band_gap_eV": 1.36, "gap_is_direct": true, "least_direct_gap_eV": 1.36, "density_g_per_cm3": 8.13, "volume_Å3_per_atom": 14.98, "magnetic_order": "none", "formation_energy_with_spin_orbit_eV_per_atom": -1.551, "band_gap_with_spin_orbit_eV": 1.38, "least_direct_gap_with_spin_orbit_eV": 1.38, "dimensions_of_bonding": 3, "is_polar": false, "nearest_neighbours_Å": {"Nb–N": 1.91, "Th–N": 2.44}, "neighbours": {"Th": "7 N (4 at 2.44, 1 at 2.46 and 2 at 2.60 Å), 7 Nb (1 at 3.42, 2 at 3.78 and 4 at 3.82 Å) and 2 Th at 3.67 Å", "Nb": "4 N (2 at 1.91 and 2 at 2.02 Å), 7 Th (1 at 3.42, 2 at 3.78 and 4 at 3.82 Å) and 4 Nb (2 at 3.57 and 2 at 3.67 Å)", "N1": "2 Nb at 2.02 Å (131° apart) and 1 Th at 2.46 Å", "N2": "1 Nb at 1.91 Å and 3 Th (2 at 2.44 and 1 at 2.60 Å)"}, "lowest_mixture_of_other_formulas": [{"formula": "Nb3N5", "space_group": "Cmcm", "share_of_atoms": 0.533, "formation_energy_eV_per_atom": -1.075, "structure_is_from": "the Materials Project"}, {"formula": "Th3N4", "space_group": "R-3m", "share_of_atoms": 0.467, "formation_energy_eV_per_atom": -1.84, "structure_is_from": "the Materials Project"}], "energy_above_that_mixture_meV_per_atom": -118}, "structure": {"cell": {"a": 3.666, "b": 13.453, "c": 6.075}, "sites": [["Th", "4c", 0, 0.1758, 0.25], ["Nb", "4c", 0, 0.4302, 0.25], ["N", "4c", 0, 0.9927, 0.25], ["N", "8f", 0, 0.3367, 0.0136]], "relaxed_in": "r²SCAN", "before_relaxation": {"source": "a calculated one from the Open Quantum Materials Database", "space_group": "Cmcm", "cell": {"a": 3.684, "b": 13.439, "c": 6.046}, "sites": [["Th", "4c", 0, 0.1763, 0.25], ["Nb", "4c", 0, 0.4306, 0.25], ["N", "4c", 0, 0.9936, 0.25], ["N", "8f", 0, 0.3351, 0.0116]]}}, "notes_on_the_results": {"notes": ["Through its 7 N, Th shares edges with 6 Th and 1 Nb, and corners with 6 Nb. Through its 4 N, Nb shares an edge with 1 Th, and corners with 6 Th and 2 Nb (Nb–N–Nb 131°).", "The crystal lies 48 meV per atom above another structure of this formula, one built by analogy with a form of ThTaN₃, in space group Pmn2_1. That structure has a formation energy of −1.598 eV per atom and 13.3 Å³ per atom, and is listed with 20 atoms in its primitive cell. On its own mesh of k-points, that structure's gap is 1.4 eV in r²SCAN.", "The relaxed crystal is itself among the listed phases, one from OQMD.", "No moments survive from a start with parallel spins.", "The band gap is direct, at Γ. The valence bands are as high at the zone-boundary point k = (0, 1, 0), to within 0.01 eV. Here k is in the reciprocal axes of the conventional cell."]}, "run_times": {"relaxation_and_ground_state": ["The learned potential PET-MAD, first guess at the structure, which DFT may not use (10 atoms): 14 s on 4 vCPUs (Intel Xeon).", "Our DFT code, r²SCAN single point, 3 runs (10 atoms): from 6 s (48 k-points) to 15 s (60 k-points, spin-polarised) on 4 vCPUs, summing to 35 s.", "Our DFT code, r²SCAN relaxation (10 atoms, 60 k-points, 7 steps): 16 s on 4 vCPUs (AMD EPYC).", "Our DFT code, r²SCAN single point with band energies, 2 runs (10 atoms, 60 k-points): 5 s (bands at 15 k-points) and 15 s (bands at 102 k-points) on 4 vCPUs.", "Our DFT code, r²SCAN+SOC single point with band energies (10 atoms, 48 k-points, bands at 10 k-points): 13 s on 4 vCPUs (Intel Xeon 6975P-C).", "Together these used 6.5 vCPU-minutes."]}}